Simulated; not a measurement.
{"material": "amorphous SiO₂/largely crystalline HfO₂ with an oxide layer of Ti, at 10.9×10¹⁴ cations/cm²", "family": "thinner and thicker dipole layers between amorphous silica and largely crystalline hafnia", "design": {"dopant": "Ti", "codopant": null, "share": 50, "cations": 12}, "added_cations_1e14_per_cm2": {"Ti": 10.88}, "method": "Learned potentials made this structure. NEP89 quenched the two films, and PET-MAD relaxed them, and then, with every mass set to 25 u, melted the middle of the stack at 5000 K, held it at 3200 K for 4.5 ps, cooled it to 1400 K in 9 ps and then to 100 K, and relaxed it. r²SCAN at 500 eV (PAW, Γ point, dipole correction) then relaxed it for up to 12 steps, towards 0.12 eV/Å. Atoms tagged 0 stayed where the potentials put them, and those tagged 2 moved as one body. The undoped stacks' and crystalline oxides' values were calculated beforehand in the DFT code, with the same PAW files. A threshold shift is the vacuum step of a blank, which is the same stack with a layer of HfO₂, less this stack's. The blank's layer has as many cations as this one. What HSE06 adds to the blank is taken from a blank with eight. No cell was tested for whether bonds still join the silica to the hafnia.", "check_against_measurements": "At this dose the method failed its check. With La, Al and Y, mean shifts from the blank were 0.37 V off, where predicting no shift gives 0.29, though the three came out in the measured order. From the stack with no layer, which wasn't the check's zero, they were 0.20 V off. The measured values were interpolated or scaled from other doses, and the other elements and quantities are unchecked at this one. Measured with Ti alone, in other stacks: about +0.25 V for 1 nm of its oxide (Maeng et al., Applied Physics Letters 96, 082905, 2010).", "limits": "There is no silicon channel, gate metal or fixed charge, and the layer was put at the interface by hand. The potentials have no explicit long-range electrostatics. PET-MAD's energies favour large dipoles more than r²SCAN's do, so it probably exaggerates differences between layers. The slab's free faces can set its gap. The melt's height is fixed by an assumed volume for each oxide, which the added thickness mostly repeats.", "note": "This is one small glass. Its step scatters from glass to glass by 0.6 to 1.2 V, depending on the layer, so only the mean of many is a prediction. A state's shares are as the DFT code divides it among the atoms, and another division would give other shares.", "zero_of_the_shifts": "The blank only adds HfO₂ to HfO₂, which should shift nothing, yet its vacuum step lies 0.41 ± 0.05 V from that of the stack with no layer, for an unknown cause. So the zero of these shifts is unsure by about that much, and those from the blank were mostly more negative than the measured ones. This layer's mean shift is negative from the blank and positive from the stack with no layer, so the calculation doesn't show which way it moves a threshold.", "threshold_shift_of_all_cells_V": {"mean": -0.198, "standard_error": 0.073, "cells": 126, "mean_from_the_stack_with_no_layer": 0.211}, "r2SCAN": {"vacuum_step_hafnia_less_silica_eV": -0.18, "slab_gap_eV": 2.461, "highest_filled_state_shares": {"O": 0.95, "Si": 0.0, "Hf": 0.05, "Ti": 0.0}, "lowest_empty_state_shares": {"O": 0.21, "Si": 0.0, "Hf": 0.01, "Ti": 0.77}, "threshold_shift_V": -1.651, "largest_force_left_eV_per_angstrom": 0.09, "dopants": {"Ti": {"effective_coordination_number": 4.59, "oxygen_bond_angstrom": 1.886, "share_of_its_oxygens_on_Si": 0.25, "share_of_its_oxygens_on_Hf": 0.6}}, "Si_O_Si_bridges": 43, "oxygens_on_one_Si": 10, "O_O_bonds": 0}, "structure_from_the_learned_potentials": {"cell_angstrom": [10.5, 10.5, 30.0], "elements": "O Si O Si O O O Si Si Si Si O O O O O O O Si O O O O O O O O Si Si O O O Si Si Si Si O O O O O Si O Si Si O O Si O O O Si Si Si O O Si O O O O O O O O O O Si Si O O Si O O O Hf Hf O O O O Hf Hf O O Hf O O O Hf Hf O Hf O O O O O O Hf Hf Hf O Hf Hf O O O O O O O O O Hf Hf Hf O O O O Hf Hf O O O Hf O O Hf O Hf Hf O Hf O O O O Hf O O O O O Ti Ti O O Ti O Ti O O O O O Ti Ti O O O O O O O Ti Ti Ti O O Ti O O O Ti Ti O O O", "tags": "000111001000100001110011001000101100001100001110000111111100111110111110122111221122221221111121112222111211111111122221222222111121212122122222111111111111111111111111111111111111", "positions_angstrom": [[5.39, 8.342, 5.786], [2.246, 3.444, 5.87], [2.34, 6.485, 7.854], [2.687, 8.839, 13.801], [9.11, 5.25, 10.64], [7.07, 6.521, 15.509], [1.194, 2.421, 5.152], [0.856, 8.887, 6.368], [7.758, 4.512, 10.11], [4.861, 2.137, 6.484], [2.404, 6.354, 6.225], [0.125, 1.775, 7.477], [9.678, 9.26, 10.297], [1.341, 10.381, 5.931], [5.27, 7.155, 8.102], [6.27, 3.005, 6.496], [5.158, 4.375, 8.345], [3.369, 3.136, 10.059], [2.62, 1.802, 10.696], [4.028, 4.692, 12.187], [3.773, 2.955, 5.577], [7.704, 4.504, 8.38], [6.161, 9.373, 14.015], [2.078, 4.407, 13.984], [3.962, 6.274, 5.856], [1.108, 8.76, 7.966], [2.484, 8.242, 9.993], [6.443, 4.4, 7.349], [5.823, 9.786, 6.4], [7.312, 9.922, 5.811], [7.624, 0.505, 10.081], [1.628, 7.661, 5.63], [5.582, 5.252, 12.317], [7.011, 1.72, 10.909], [0.986, 2.712, 8.457], [5.941, 8.342, 8.957], [6.418, 5.698, 6.357], [5.719, 9.681, 8.028], [3.325, 0.335, 10.654], [3.798, 8.396, 14.931], [4.353, 1.982, 8.036], [0.433, 1.247, 5.974], [5.031, 0.62, 5.926], [8.786, 10.09, 6.363], [9.519, 9.169, 11.915], [5.028, 8.696, 10.276], [3.438, 8.924, 12.367], [1.553, 7.498, 8.867], [9.752, 8.802, 6.1], [9.444, 0.815, 5.512], [1.853, 4.984, 5.535], [2.475, 4.12, 12.412], [0.193, 5.094, 10.231], [3.55, 9.187, 10.783], [9.761, 7.791, 12.72], [2.364, 2.473, 12.173], [7.191, 10.318, 13.216], [5.742, 2.362, 10.171], [0.121, 3.906, 9.105], [8.699, 10.322, 7.979], [7.503, 8.339, 9.324], [6.431, 5.188, 10.874], [6.516, 4.332, 13.373], [0.494, 6.562, 9.622], [1.356, 1.719, 9.695], [2.088, 3.343, 7.469], [1.302, 4.795, 11.423], [8.384, 9.732, 9.428], [4.686, 3.049, 9.168], [7.981, 3.053, 10.909], [6.667, 1.168, 12.418], [5.295, 6.881, 6.5], [3.229, 7.102, 17.964], [7.728, 0.56, 24.844], [7.4, 9.31, 23.03], [5.109, 5.889, 20.666], [3.989, 8.951, 17.477], [0.914, 7.685, 21.01], [10.168, 0.565, 24.793], [4.871, 9.316, 22.834], [8.587, 8.913, 16.811], [4.217, 5.369, 17.59], [1.037, 4.06, 23.319], [2.477, 4.058, 24.846], [4.918, 7.564, 24.792], [8.873, 5.81, 24.419], [6.129, 7.572, 21.202], [7.728, 4.06, 24.848], [2.15, 2.31, 23.031], [9.108, 2.21, 20.605], [7.253, 7.504, 17.724], [2.481, 4.326, 17.336], [5.142, 1.93, 16.886], [0.726, 0.242, 21.112], [2.478, 0.559, 24.845], [8.121, 2.737, 18.955], [5.702, 8.229, 16.598], [8.41, 0.21, 20.813], [7.4, 2.311, 23.032], [3.622, 5.809, 24.42], [3.623, 9.308, 24.419], [6.287, 4.061, 23.32], [0.014, 9.902, 18.766], [9.94, 5.66, 20.813], [9.71, 9.159, 20.614], [2.15, 9.31, 23.031], [5.167, 1.916, 18.77], [1.828, 1.328, 17.715], [10.435, 7.149, 15.803], [1.183, 4.342, 21.21], [5.843, 6.226, 18.692], [4.041, 0.229, 16.516], [5.277, 9.292, 18.945], [0.394, 5.144, 19.01], [4.808, 2.369, 20.637], [1.036, 0.56, 23.32], [8.874, 2.31, 24.421], [10.168, 4.065, 24.789], [10.122, 2.317, 22.835], [8.942, 7.34, 20.919], [7.728, 7.56, 24.845], [1.037, 7.56, 23.317], [8.873, 9.31, 24.42], [2.477, 7.558, 24.843], [10.121, 9.319, 22.833], [10.121, 5.819, 22.834], [6.471, 9.424, 20.449], [7.927, 9.4, 12.126], [5.856, 0.73, 21.174], [1.837, 3.698, 19.469], [2.15, 5.808, 23.031], [8.799, 3.356, 17.238], [6.287, 7.56, 23.319], [2.659, 9.483, 19.336], [6.286, 0.559, 23.319], [8.624, 5.854, 17.703], [7.4, 5.809, 23.033], [10.168, 7.565, 24.79], [9.277, 1.571, 16.756], [3.622, 2.309, 24.421], [4.872, 2.316, 22.837], [4.918, 4.064, 24.792], [4.918, 0.561, 24.791], [4.871, 5.818, 22.836], [10.456, 10.342, 12.518], [5.522, 7.769, 14.684], [1.558, 0.61, 19.533], [9.571, 2.391, 13.538], [8.352, 0.274, 14.277], [0.074, 6.816, 13.996], [8.823, 4.113, 21.083], [8.345, 0.148, 16.166], [2.817, 1.96, 20.226], [9.702, 5.186, 13.679], [0.6, 7.49, 18.252], [10.374, 10.184, 15.589], [3.411, 6.911, 20.606], [1.932, 3.548, 15.622], [8.575, 3.811, 13.674], [3.847, 4.452, 19.539], [0.297, 2.29, 19.529], [7.916, 3.789, 15.424], [1.086, 1.983, 15.13], [2.043, 10.281, 14.219], [7.879, 8.701, 19.203], [5.556, 6.674, 13.115], [10.389, 5.945, 17.353], [2.18, 7.73, 19.661], [2.236, 0.666, 16.099], [3.429, 2.49, 15.736], [5.862, 4.039, 21.178], [6.234, 4.977, 15.26], [5.724, 3.931, 16.81], [6.725, 0.892, 16.405], [1.943, 9.336, 16.778], [0.002, 0.741, 14.101], [0.171, 8.956, 17.144], [4.612, 5.799, 15.596], [1.697, 7.54, 13.708], [0.058, 4.245, 16.524]]}, "structure_after_r2SCAN": {"cell_angstrom": [10.5, 10.5, 30.0], "elements": "O Si O Si O O O Si Si Si Si O O O O O O O Si O O O O O O O O Si Si O O O Si Si Si Si O O O O O Si O Si Si O O Si O O O Si Si Si O O Si O O O O O O O O O O Si Si O O Si O O O Hf Hf O O O O Hf Hf O O Hf O O O Hf Hf O Hf O O O O O O Hf Hf Hf O Hf Hf O O O O O O O O O Hf Hf Hf O O O O Hf Hf O O O Hf O O Hf O Hf Hf O Hf O O O O Hf O O O O O Ti Ti O O Ti O Ti O O O O O Ti Ti O O O O O O O Ti Ti Ti O O Ti O O O Ti Ti O O O", "tags": "000111001000100001110011001000101100001100001110000111111100111110111110122111221122221221111121112222111211111111122221222222111121212122122222111111111111111111111111111111111111", "positions_angstrom": [[5.39, 8.342, 5.786], [2.246, 3.444, 5.87], [2.34, 6.485, 7.854], [2.735, 8.705, 13.7], [9.078, 5.278, 10.578], [7.093, 6.411, 15.25], [1.194, 2.421, 5.152], [0.856, 8.887, 6.368], [7.746, 4.508, 10.09], [4.861, 2.137, 6.484], [2.404, 6.354, 6.225], [0.125, 1.775, 7.477], [9.739, 9.129, 10.19], [1.341, 10.381, 5.931], [5.27, 7.155, 8.102], [6.27, 3.005, 6.496], [5.158, 4.375, 8.345], [3.432, 3.098, 10.076], [2.634, 1.784, 10.692], [3.966, 4.701, 12.098], [3.773, 2.955, 5.577], [7.704, 4.504, 8.38], [6.163, 9.272, 13.864], [1.954, 4.482, 13.861], [3.962, 6.274, 5.856], [1.108, 8.76, 7.966], [2.502, 8.228, 9.978], [6.443, 4.4, 7.349], [5.823, 9.786, 6.4], [7.312, 9.922, 5.811], [7.778, 0.507, 10.093], [1.628, 7.661, 5.63], [5.529, 5.21, 12.196], [7.076, 1.687, 10.89], [0.986, 2.712, 8.457], [5.941, 8.342, 8.957], [6.418, 5.698, 6.357], [5.719, 9.681, 8.028], [3.33, 0.318, 10.651], [3.818, 8.248, 14.845], [4.353, 1.982, 8.036], [0.433, 1.247, 5.974], [5.031, 0.62, 5.926], [8.786, 10.09, 6.363], [9.586, 8.969, 11.807], [5.053, 8.708, 10.26], [3.551, 8.867, 12.318], [1.553, 7.498, 8.867], [9.752, 8.802, 6.1], [9.444, 0.815, 5.512], [1.853, 4.984, 5.535], [2.431, 4.137, 12.328], [0.156, 5.119, 10.188], [3.573, 9.174, 10.758], [9.855, 7.542, 12.498], [2.327, 2.489, 12.14], [7.227, 10.173, 13.088], [5.839, 2.314, 10.083], [0.121, 3.906, 9.105], [8.699, 10.322, 7.979], [7.505, 8.326, 9.293], [6.38, 5.145, 10.761], [6.411, 4.227, 13.209], [0.463, 6.577, 9.577], [1.385, 1.722, 9.676], [2.088, 3.343, 7.469], [1.276, 4.837, 11.358], [8.433, 9.686, 9.414], [4.728, 3.03, 9.164], [7.995, 3.072, 10.971], [6.694, 1.061, 12.35], [5.295, 6.881, 6.5], [3.255, 6.986, 17.679], [7.649, 0.422, 24.51], [7.321, 9.172, 22.696], [5.073, 5.749, 20.364], [3.988, 8.826, 17.182], [0.846, 7.547, 20.684], [10.09, 0.427, 24.459], [4.792, 9.178, 22.5], [8.657, 8.683, 16.536], [4.198, 5.243, 17.331], [0.959, 3.922, 22.985], [2.398, 3.921, 24.512], [4.839, 7.427, 24.458], [8.795, 5.672, 24.085], [6.073, 7.431, 20.876], [7.649, 3.922, 24.514], [2.072, 2.172, 22.697], [9.081, 2.035, 20.338], [7.296, 7.321, 17.465], [2.386, 4.286, 17.073], [5.157, 1.797, 16.597], [0.639, 0.134, 20.797], [2.399, 0.421, 24.511], [8.078, 2.523, 18.665], [5.767, 8.118, 16.4], [8.356, 0.068, 20.507], [7.321, 2.174, 22.698], [3.544, 5.672, 24.086], [3.544, 9.171, 24.085], [6.209, 3.924, 22.986], [-0.011, 9.682, 18.461], [9.869, 5.479, 20.48], [9.64, 9.001, 20.3], [2.071, 9.172, 22.697], [5.07, 1.789, 18.457], [1.839, 1.248, 17.461], [10.508, 6.932, 15.477], [1.133, 4.202, 20.867], [5.824, 6.078, 18.4], [4.069, 0.116, 16.206], [5.186, 9.242, 18.689], [0.214, 4.827, 18.657], [4.744, 2.242, 20.335], [0.958, 0.422, 22.986], [8.795, 2.173, 24.087], [10.09, 3.928, 24.456], [10.044, 2.179, 22.501], [8.881, 7.16, 20.521], [7.65, 7.422, 24.511], [0.959, 7.422, 22.983], [8.794, 9.172, 24.086], [2.399, 7.421, 24.509], [10.043, 9.181, 22.5], [10.042, 5.681, 22.5], [6.399, 9.308, 20.157], [7.994, 9.244, 12.021], [5.81, 0.624, 20.851], [1.784, 3.525, 19.15], [2.071, 5.671, 22.697], [8.796, 3.169, 16.998], [6.208, 7.422, 22.985], [2.616, 9.362, 19.074], [6.208, 0.422, 22.985], [8.615, 5.672, 17.358], [7.322, 5.671, 22.699], [10.09, 7.427, 24.456], [9.36, 1.419, 16.476], [3.544, 2.171, 24.087], [4.794, 2.178, 22.503], [4.839, 3.926, 24.458], [4.84, 0.424, 24.457], [4.792, 5.681, 22.502], [10.515, 10.141, 12.404], [5.564, 7.637, 14.526], [1.528, 0.471, 19.246], [9.549, 2.21, 13.281], [8.394, 0.121, 14.133], [0.222, 6.52, 13.728], [8.747, 3.952, 20.761], [8.385, -0.028, 16.022], [2.752, 1.813, 19.947], [9.63, 4.981, 13.42], [0.642, 7.229, 17.942], [10.4, 10.005, 15.391], [3.364, 6.766, 20.31], [1.861, 3.448, 15.429], [8.531, 3.61, 13.407], [3.797, 4.308, 19.234], [0.232, 2.122, 19.2], [7.884, 3.577, 15.179], [1.098, 1.854, 14.864], [2.086, 10.147, 14.068], [7.806, 8.604, 18.896], [5.563, 6.654, 12.902], [10.392, 5.728, 17.036], [2.152, 7.604, 19.376], [2.274, 0.583, 15.84], [3.41, 2.425, 15.513], [5.817, 3.897, 20.853], [6.269, 4.834, 15.083], [5.712, 3.814, 16.597], [6.789, 0.763, 16.224], [1.962, 9.227, 16.539], [-0.04, 0.608, 13.948], [0.213, 8.747, 16.863], [4.656, 5.7, 15.349], [1.79, 7.404, 13.486], [0.038, 4.044, 16.163]]}, "run_times": ["melt and quench of 2 cells with the learned potential PET-MAD, 64 runs (180 atoms): 2,387 to 5,662 s each on 4 vCPUs (AMD EPYC, Intel Xeon).", "r²SCAN relaxation, 128 runs (180 atoms): 97 to 650 s each on 16 vCPUs (AMD EPYC, Intel Xeon).", "HSE06 single point, 4 runs (180 atoms): 464 to 600 s each on 16 vCPUs (AMD EPYC)."]}